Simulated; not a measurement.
{"formula": "ZrRuRhAl", "space_group": "F-43m", "property": "orbital make-up of the electronic states", "method": {"name": "r²SCAN, with Löwdin's projections of the states", "program": "our DFT code", "known_error": "In our tests on 61 crystals, our DFT code and VASP agreed within 0.05 eV on a centre and 1 point on a share nine times in ten, but another choice of orbitals often changes a share by 10 to 60% of itself, and typically moves a centre by 0.1 eV, or by 0.3 for an early metal's d and 0.7 for a metal's p."}, "notes": ["Our DFT code projects the states on free atoms' orbitals, made orthogonal by Löwdin's method, and our own script averages over energy, so counts and shares are approximate.", "A shell's centre is the mean energy of the middle 80% of its filled states, over all its element's atoms, and its marks are the means around their 10% and 90% points. Its count includes its share of the bonds, so a formally empty shell has one too.", "Energies are from the Fermi level, and states are counted down to −12 eV, or −17 for Zr 4d and Al 3p. A shell may have gaps between its marks, so its centre is a mean and needn't be a level. Weight in a distant band can pull a mark far out, and the centre too.", "Densities of states are of both spins, and are converged to about 5%, except beside narrow peaks and in dips. Those at the Fermi level are averaged over about 0.1 eV, so beside a steep edge they take in its tail.", "The rest of the states lies in shells that aren't named, such as most elements' outer s, or in no orbital, as between the atoms. Most metals' empty p shells aren't projected on, so their neighbours' counts and shares take in part of that weight."], "caution": "The crystal's structure or ground state is in some doubt; see the notes after the results.", "values": {"filled_shells": {"Zr 4d": {"electrons_per_atom": 2.9, "centre_eV": -3.24, "lower_mark_eV": -5.6, "upper_mark_eV": -1.1}, "Ru 4d": {"electrons_per_atom": 7.5, "centre_eV": -2.52, "lower_mark_eV": -4.6, "upper_mark_eV": -1.3}, "Rh 4d": {"electrons_per_atom": 8.3, "centre_eV": -3.33, "lower_mark_eV": -4.8, "upper_mark_eV": -1.7}, "Al 3p": {"electrons_per_atom": 2.2, "centre_eV": -3.56, "lower_mark_eV": -5.3, "upper_mark_eV": -1.0}}, "states_at_the_fermi_level_per_eV_per_atom": 0.046, "mean_states_per_eV_per_atom_in_ranges_from_the_fermi_level": {"−1.5 to 0 eV": 0.49, "−0.3 to 0 eV": 0.044, "0 to 0.3 eV": 0.1, "0 to 1.5 eV": 0.55}, "shares_at_the_fermi_level_percent": {"Ru 4d": 40, "Rh 4d": 32, "Zr 4d": 15, "Al 3p": 10, "the rest": 4}, "states_at_the_fermi_level_per_eV_per_atom_of_its_element": {"Zr 4d": 0.027, "Ru 4d": 0.074, "Rh 4d": 0.058, "Al 3p": 0.018}}, "structure": {"cell": {"a": 6.267}, "sites": [["Zr", "4a", 0, 0, 0], ["Ru", "4c", 0.25, 0.25, 0.25], ["Rh", "4d", 0.75, 0.75, 0.75], ["Al", "4b", 0.5, 0.5, 0.5]], "relaxed_in": "r²SCAN", "starting_structure": "a calculated one from the Alexandria database"}, "ground_state": {"method": "r²SCAN", "program": "our DFT code", "energy_above_hull_meV_per_atom": 0, "magnetic_order": "none"}, "notes_on_the_results": {"notes": ["Within 1.5 eV of the Fermi level the density of states, per eV and atom and averaged over about 0.1 eV, is highest (0.95) at −1.10 eV. Within 1.5 eV of the Fermi level it is lowest (0.027) at −0.05 eV.", "The remaining notes are on the crystal's structure and ground state.", "The ground state's bands, in r²SCAN, touch or overlap only slightly, and that functional can close a real gap."]}, "run_times": {"this_property": ["Our DFT code, r²SCAN single point with density of states (4 atoms, 10×10×10 k-mesh, 18×18×18 k-mesh for the density of states): 16 s on 4 vCPUs (AMD EPYC)."]}}